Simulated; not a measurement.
{"formula": "CaNi2", "space_group": "Fd-3m", "property": "surface energy and work function", "of": {"face": "(1 1 1)", "terminations": ["Ni, with Ca at 0.51 Å beneath it as cut", "Ca, with 3 Ni at 1.54 Å beneath it as cut"]}, "method": {"name": "r²SCAN on a slab", "program": "dft", "known_error": "In our r²SCAN tests on four faces of Fe and Ni, work functions were 0.25 to 1.0 eV too low, and Fe's mean surface energy matched measurement; other magnets' are untested."}, "notes": ["Those differ slightly, which adds to the error of any difference between the runs, and can by itself fail a check.", "The slab was started in the crystal's magnetic order, and no other was tried at the face.", "The surface stress is rough: in our test on one face of a metal, it went from 0.8 to 1.9 N/m with the mesh and the thickness.", "The cut breaks 41.0 Ca–Ni (2.95 Å), 13.7 Ca–Ca (3.08 Å) and 13.7 Ni–Ni (2.52 Å) bonds per nm², for the two new faces together.", "The slab's two sides differ, so its energy and stress are their means, and any pair of numbers is in the order of the terminations.", "The slab is bare and stoichiometric. A learned potential (PET-OMat) chose its cut and starting positions, from which r²SCAN relaxed it, with its middle held. A reconstruction may have been missed, and no other thickness was tried."], "caution": "The crystal's structure or ground state is in some doubt; see the notes after the results.", "values": {"mean_surface_energy_J_per_m2": 1.21, "work_function_eV": [3.15, 2.25], "mean_tensile_surface_stress_averaged_over_directions_N_per_m": 2.5, "outer_atoms_move_out_from_slab_middle_A": [{"Ni": -0.33}, {"Ca": 0.09}]}, "structure": {"origin_choice": 2, "cell": {"a": 7.12}, "sites": [["Ca", "8a", 0.125, 0.125, 0.125], ["Ni", "16d", 0.5, 0.5, 0.5]], "relaxed_in": "r²SCAN", "starting_structure": "a calculated one from the Materials Project", "slab": {"atoms": 18, "thickness_A": 12.3, "surface_cell": {"a": 5.03, "b": 5.03, "gamma": 120.0}}}, "ground_state": {"method": "r²SCAN", "program": "dft", "energy_above_hull_meV_per_atom": 0, "magnetic_order": "ferromagnetic", "kind_of_order_is_decided_in_this_method": false}, "notes_on_the_results": {"notes": ["Another cut of this face gives 1.18 J/m².", "The remaining notes are on the crystal's structure and ground state.", "The magnetic order is undecided, since the lowest states are too close to rank with confidence. DFT often gives a metal weak moments that the real one lacks, so this one's may not be real."]}, "run_times": {"this_property": ["The learned potential PET-OMat, first guess at the structure, which DFT may not use (6 atoms): 8 s on 4 vCPUs (AMD EPYC).", "The learned potential PET-OMat, screening and relaxations of candidate slabs, 3 runs (at most 96 atoms): from 34 s (1 face) to 2.5 min (7 faces) on 16 vCPUs (Intel Xeon), summing to 3.7 min.", "r²SCAN relaxation in a fixed cell, 7 runs (spin-polarised, cell with vacuum, 4 steps): from 33 s (18 atoms, 64 k-points) to 3.8 min (30 atoms, 48 k-points) on 16 vCPUs (AMD EPYC), summing to 14 min.", "r²SCAN single point, 9 runs (spin-polarised): from 47 s (18 atoms, 121 k-points, cell with vacuum) to 3.3 min (30 atoms, 88 k-points, cell with vacuum) on 16 vCPUs (AMD EPYC), summing to 15 min.", "r²SCAN single point, 3 runs (6 atoms, spin-polarised): from 77 s (1,936 k-points) to 2.9 min (2,288 k-points) on 4 vCPUs (AMD EPYC), summing to 5.8 min.", "r²SCAN single point (36 atoms, 77 k-points, spin-polarised, cell with vacuum): 6.8 min on 16 vCPUs (AMD EPYC).", "Together these used 11 vCPU-hours.", "These runs were for 7 cuts of its faces together."]}}